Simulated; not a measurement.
{"formula": "Y5In3Al", "space_group": "P6_3/mcm", "property": "orbital make-up of the electronic states", "method": {"name": "r²SCAN, with Löwdin's projections of the states", "program": "our DFT code", "known_error": "In our tests on 61 crystals, our DFT code and VASP agreed within 0.05 eV on a centre and 1 point on a share nine times in ten, but another choice of orbitals often changes a share by 10 to 60% of itself, and typically moves a centre by 0.1 eV, or by 0.3 for an early metal's d and 0.7 for a metal's p."}, "notes": ["Our DFT code projects the states on free atoms' orbitals, made orthogonal by Löwdin's method, and our own script averages over energy, so counts and shares are approximate.", "A shell's centre is the mean energy of the middle 80% of its filled states, over all its element's atoms, and its marks are the means around their 10% and 90% points. Its count includes its share of the bonds, so a formally empty shell has one too.", "Energies are from the Fermi level, and states are counted down to −17 eV. A shell may have gaps between its marks, so its centre is a mean and needn't be a level. Weight in a distant band can pull a mark far out, and the centre too.", "Densities of states are of both spins, and are converged to about 5%, except beside narrow peaks and in dips. Those at the Fermi level are averaged over about 0.1 eV, so beside a steep edge they take in its tail.", "The rest of the states lies in shells that aren't named, such as most elements' outer s, or in no orbital, as between the atoms. Most metals' empty p shells aren't projected on, so their neighbours' counts and shares take in part of that weight.", "The d shell of Y is wide enough to take in part of the neighbours' states, so its weight in the filled states and at the Fermi level can be too high.", "These states are calculated without spin–orbit coupling, which would split In 5p."], "caution": "The crystal's structure or ground state is in some doubt; see the notes after the results.", "structure": {"cell": {"a": 9.225, "c": 6.638}, "sites": [["Y", "4d", "1/3", "2/3", 0], ["Y", "6g", 0.2753, 0, 0.25], ["In", "6g", 0.6219, 0, 0.25], ["Al", "2b", 0, 0, 0]], "relaxed_in": "r²SCAN", "starting_structure": "a calculated one from the Alexandria database"}, "values": {"filled_shells": {"Y 4d": {"electrons_per_atom": 2.0, "centre_eV": -1.59, "lower_mark_eV": -5.0, "upper_mark_eV": -0.3}, "In 5s": {"electrons_per_atom": 1.2, "centre_eV": -5.57, "lower_mark_eV": -6.6, "upper_mark_eV": -3.6}, "In 5p": {"electrons_per_atom": 2.4, "centre_eV": -1.58, "lower_mark_eV": -3.7, "upper_mark_eV": -0.5}, "Al 3p": {"electrons_per_atom": 2.0, "centre_eV": -2.02, "lower_mark_eV": -5.3, "upper_mark_eV": -0.7}}, "states_at_the_fermi_level_per_eV_per_atom": 0.6, "mean_states_per_eV_per_atom_in_ranges_from_the_fermi_level": {"−1.5 to 0 eV": 0.86, "−0.3 to 0 eV": 0.6, "0 to 0.3 eV": 0.82, "0 to 1.5 eV": 0.77}, "shares_at_the_fermi_level_percent": {"Y 4d": 70, "In 5p": 18, "Al 3p": 5, "In 5s": 1, "the rest": 6}, "states_at_the_fermi_level_per_eV_per_atom_of_its_element": {"Y 4d": 0.75, "In 5s": 0.018, "In 5p": 0.32, "Al 3p": 0.29}}, "ground_state": {"method": "r²SCAN", "program": "our DFT code", "energy_above_hull_meV_per_atom": 46, "magnetic_order": "ferromagnetic"}, "notes_on_the_results": {"notes": ["Within 1.5 eV of the Fermi level the density of states, per eV and atom and averaged over about 0.1 eV, is highest (1.26) at −0.95 eV. It stays above half of that from −1.78 to −0.48 eV, which reaches beyond those 1.5 eV. Within 1.5 eV of the Fermi level it is lowest (0.36) at the upper end of that range.", "The remaining notes are on the crystal's structure and ground state.", "DFT often gives a metal weak moments that the real one lacks, so this one's may not be real."]}, "run_times": {"this_property": ["Our DFT code, r²SCAN single point with density of states (18 atoms, 150 k-points, 810-point k-mesh for the density of states, spin-polarised): 86 s on 16 vCPUs (AMD EPYC)."]}}